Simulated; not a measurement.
{"formula": "La2Zn5Si3", "space_group": "P4mm", "property": "optical response and colour of a metal", "method": {"name": "r²SCAN", "program": "dft", "known_error": "In our tests on 21 metals, its reflectance near 633 nm missed the measured one by 4 percentage points in the median, but by 19 to 28 in copper, TiN and AuAl₂, and in an earlier test by 38 in VN."}, "notes": ["The spectrum is that of independent particles, without local fields or spin–orbit coupling. The free electrons' damping isn't calculated, but taken as 0.1 eV. The transitions between bands are smeared by 0.1 eV, and their lifetimes, which would smooth peaks and dips, are left out.", "A reflectance is a flat surface's at normal incidence, and the colour is that of its mirror reflection in daylight. They and ε are means over polarisations. The film is free-standing and has that mean ε, and the sunlight is AM1.5G. The sphere is far smaller than the wavelength, and a value for a range is a mean over photon energy. The dip is the lowest clear local minimum from 390 to 750 nm, and its place is only rough.", "r²SCAN misplaces the f levels of La, so the transitions from or to them are unreliable.", "The lowest plasmon is taken as the first energy at which ε₁ rises through zero with an ε₂ under 2, or under 5 if that zero is sharp. The strongest peak of energy loss can lie far higher. Over 8 eV ε₁ often grazes zero, so the plasmon can be many eV wide, and another zero could have counted. Its energy hasn't been tested against measurement."], "values": {"unscreened_plasma_energy_of_free_electrons_eV": 2.94, "least_unscreened_plasma_energy_over_polarisations_eV": 2.49, "polarisation_of_plasmon_and_onset": "across c", "lowest_plasmon_eV": 14.12, "interband_onset_eV": null, "reflectance_percent": {"450 nm": 55, "550 nm": 55, "633 nm": 55, "650 nm": 54}, "permittivity_at_633_nm": {"ε1": 4.5, "ε2": 25}, "dip_in_reflectance": {"wavelength_nm": 740, "reflectance_percent": 53}, "interband_ε2": {"0.5 eV": 83, "0.75 eV": 38, "1 eV": 32, "1.25 eV": 34, "1.5 eV": 26, "2 eV": 25, "3 eV": 18, "5 eV": 7.5}, "colour_CIELAB": {"L*": 79, "a*": -1, "b*": 0, "C*": 1}, "sunlight_absorbed_by_an_opaque_piece_percent": 42, "daylight_through_a_10_nm_film_percent": 18, "width_of_hyperbolic_range_eV": 0.0, "absorption_of_a_small_sphere_in_water_um2_per_um3": {"400 to 700 nm": 12, "700 to 1350 nm": 4.8}, "mean_interband_ε2_from_800_to_2500_nm": 38}, "structure": {"cell": {"a": 4.251, "c": 10.308}, "sites": [["La", "1a", 0, 0, 0], ["La", "1b", 0.5, 0.5, 0.4977], ["Zn", "1a", 0, 0, 0.6203], ["Zn", "2c", 0.5, 0, 0.2487], ["Zn", "2c", 0.5, 0, 0.7504], ["Si", "1a", 0, 0, 0.3837], ["Si", "1b", 0.5, 0.5, 0.1163], ["Si", "1b", 0.5, 0.5, 0.8861]], "relaxed_in": "r²SCAN", "starting_structure": "a guess, made by putting other elements into another crystal's structure, and relaxing or resizing it with learned potentials"}, "ground_state": {"method": "r²SCAN", "program": "dft", "energy_above_hull_meV_per_atom": 9, "magnetic_order": "none"}, "notes_on_the_results": {"notes": ["The free electrons' plasma energy is 2.94 eV (3.1 across c and 2.5 along c). The plasmon is given for light polarised across c, where the crystal conducts best. That polarisation's ε₁ first rises through zero at 0.95 eV, but with an ε₂ of 29 that is too damped to count as a plasmon. The lowest zero that is sharp, or has little loss, is the plasmon at 14.12 eV.", "For light polarised across c, the ε₂ of the transitions between bands is already over 1 at 0.3 eV, the lowest energy that is looked at, so no onset is given. A clear window, in which it stays under 1 just above the plasmon, is looked for only where the plasmon lies under 5 eV.", "At 633 nm, depending on the polarisation, it reflects 53% across c and 58% along c, a contrast of 5 points.", "The absorption of a small sphere of it in water has no strong, clear peak between 0.5 and 5 eV, but rises to 70 μm² per μm³ by 5 eV. The sphere's plasmon needs ε₁ near −3.5 and a small ε₂.", "From 0.3 eV, the lowest energy that is looked at, to 0.95 eV, ε₁ is negative for one polarisation and positive for another, and that is the widest of several such stretches. But to count as hyperbolic it has to be larger in size than ε₂ in both, and no such range is 0.05 eV wide. Within that stretch it comes nearest at 0.81 eV, where ε is −13 + 33i across c and 15 + 40i along c."]}, "run_times": {"this_property": ["r²SCAN single point with independent-particle optics (10 atoms, 294 k-points, 147-point k-mesh for the optics, 127 bands, k·p interpolation between the k-points): 69 s on 4 vCPUs (AMD EPYC)."]}}